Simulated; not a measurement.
{"formula": "BaC2S2O6F6", "space_group": "C2/c", "property": "effective masses", "method": {"name": "r²SCAN+rVV10 without spin–orbit coupling or phonons, as the bare bands' conductivity masses, averaged over each edge's carriers at 300 K", "program": "The DFT code and BoltzTraP2 26.3.1", "known_error": "We have no test on bands as narrow as its holes', whose masses depend strongly on the functional, and whose real carriers often hop as small polarons, while in our tests the electrons' masses of 12 semiconductors were 8% off HSE06's."}, "notes": ["The layers lie in the bc plane.", "A carrier's mass is the harmonic mean over directions.", "The distance to the next band is the least at one k-point, among the states within 0.1 eV of the edge.", "Values are capped at 50 mₑ. A heavier mass is only rough, and the interpolation's noise can make it far too light.", "Coordinates of k are in the reciprocal axes of the conventional cell.", "The remaining notes are on the crystal's structure and ground state.", "The gap in r²SCAN+rVV10 is typically 20 to 30% too narrow, by our tests."], "caution": "The crystal's structure or ground state is in some doubt; see the notes after the results.", "values": {"electron_mass_mₑ": 2.7, "electron_masses_by_direction_mₑ": {"along b": 2.0, "at 6° from the normal to the ab plane": 2.2, "at 6° from a": 5.8}, "electron_mass_within_layers_mₑ": 2.1, "electron_density_of_states_mass_mₑ": 3.6, "effective_density_of_conduction_states_at_300_K_per_cm3": 1.7e+20, "conduction_bottom_at": "near k = (0, 0.05, 0)", "distance_to_the_next_conduction_band_eV": 0.0, "hole_mass_mₑ": 9.1, "hole_masses_by_direction_mₑ": {"along c": 3.1, "along b": "over 50", "normal to the bc plane": "over 50"}, "hole_mass_within_layers_mₑ": 6.1, "hole_density_of_states_mass_mₑ": 14, "effective_density_of_valence_states_at_300_K_per_cm3": 1.3e+21, "valence_top_at": "zone-boundary point k = (1, 0, 0)", "distance_to_the_next_valence_band_eV": 0.04}, "structure": {"cell": {"a": 21.574, "b": 4.755, "c": 9.532, "beta": 108.65}, "sites": [["Ba", "4e", 0, 0.0568, 0.25], ["C", "8f", 0.1706, 0.3321, 0.5618], ["S", "8f", 0.0896, 0.4883, 0.5377], ["O", "8f", 0.05, 0.2455, 0.5509], ["O", "8f", 0.0695, 0.4091, 0.885], ["O", "8f", 0.0992, 0.3003, 0.1509], ["F", "8f", 0.1622, 0.1147, 0.4681], ["F", "8f", 0.1976, 0.2405, 0.6994], ["F", "8f", 0.2098, 0.4807, 0.0301]], "relaxed_in": "r²SCAN+rVV10", "starting_structure": "a measured one from the Crystallography Open Database"}, "ground_state": {"method": "r²SCAN+rVV10", "program": "dft", "energy_above_hull_meV_per_atom": 118, "magnetic_order": "none"}, "notes_on_the_results": {"notes": ["The valence band comes within 0.02 eV of its top at a point near k = (0, 0.05, 0) too.", "Holes, whose edge lies at the zone-boundary point k = (1, 0, 0): 3.14 mₑ along c, 100 along b and over 5400 normal to the bc plane, with a harmonic mean of 9.12. Within the layers the mass runs from 3.14 mₑ along c to 100 along b, with a harmonic mean of 6.08, or 5.90 with the heavier counted as 50. Their band comes within 0.02 eV of that edge at a point near k = (0, 0.05, 0), where the gap counts as direct. Their density-of-states mass, with all bands and valleys, is 13.8 mₑ. At the edge's own wavevector, the next band lies 0.15 eV lower. Among the states within 0.1 eV of the edge, that vertical distance falls to about 0.04 eV.", "The remaining notes are on the crystal's structure and ground state.", "The crystal's relaxation moved far from the starting structure.", "Its volume ends 9% smaller than in the measured structure from which it began. The calculation leaves out thermal and zero-point expansion."]}, "run_times": {"this_property": ["r²SCAN+rVV10 single point with band energies, 6 runs (34 atoms, 24 k-points): from 7 s (bands at 2 k-points) to 64 s (bands at 320 k-points) on 16 vCPUs (AMD EPYC), summing to 3.2 min.", "BoltzTraP2, band interpolation and Boltzmann transport (34 atoms, 10 bands, 515 irreducible k-points): 5 s on 4 vCPUs (AMD EPYC).", "Together these used 51 vCPU-minutes."]}}